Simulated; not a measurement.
{"formula": "SrSc2S4", "space_group": "Pnma", "property": "Seebeck coefficient against doping and temperature", "of": {"carriers": "holes"}, "method": {"name": "Boltzmann equation at a constant relaxation time, on HSE06's bands with spin–orbit coupling, as our own script fitted them to its levels and r²SCAN's", "program": "The DFT code and BoltzTraP2 26.3.1", "known_error": "In our only tests with gaps over 1 eV in r²SCAN, on three oxides and TiCoSb, whose gaps reach 2.2 eV, it fell short of all 14 measured coefficients, typically by a third. Our checks add no k-points between the lines that a note describes, so a value can occasionally be off by several times what they show, above all where many bands cross near an edge, as in a supercell."}, "notes": ["Each mass is that of one parabolic band with as many holes and the same conductivity or Seebeck coefficient.", "The values without an axis are for grains of all orientations side by side.", "While one sign of carrier conducts, the coefficient depends on how the relaxation time changes with energy, and not on its length. The second set of values has scattering in proportion to the density of states, which in doped crystals missed measurements by more, nearly always falling short, and sometimes had the wrong sign.", "Doping only moves the Fermi level in the static crystal's bands, which is crude at 10²¹ per cm³. Phonon drag and polarons are left out, and whether the crystal can be so doped or so heated isn't calculated.", "The remaining notes are on the crystal's structure and ground state.", "The gap in r²SCAN is typically 20 to 30% too narrow, by our tests."], "values": {"net_doping_per_cm3": [1e+18, 1e+19, 1e+20, 1e+21], "seebeck_coefficient_microvolt_per_K": {"300 K": [490, 293, 119, 45], "600 K": [591, 394, 209, 87], "900 K": [662, 464, 274, 122]}, "seebeck_coefficient_with_scattering_by_density_of_states_microvolt_per_K": {"300 K": [446, 251, 75, 8], "600 K": [525, 327, 137, 21], "900 K": [580, 382, 190, 47]}, "seebeck_coefficient_by_axis_microvolt_per_K": {"a": {"300 K": [482, 286, 107, 21], "600 K": [565, 367, 178, 46], "900 K": [620, 422, 229, 72]}, "b": {"300 K": [531, 334, 156, 75], "600 K": [660, 462, 275, 128], "900 K": [735, 537, 343, 167]}, "c": {"300 K": [493, 298, 128, 41], "600 K": [610, 413, 229, 88], "900 K": [679, 481, 289, 123]}}, "conductivity_over_relaxation_time_1e18_per_ohm_m_s": {"300 K": [0.037, 0.37, 3.3, 21], "600 K": [0.03, 0.3, 2.8, 20], "900 K": [0.025, 0.25, 2.4, 18]}, "conductivity_over_relaxation_time_by_axis_1e18_per_ohm_m_s": {"a": {"300 K": [0.077, 0.76, 6.5, 24], "600 K": [0.056, 0.56, 4.9, 22], "900 K": [0.04, 0.39, 3.6, 19]}, "b": {"300 K": [0.013, 0.13, 1.5, 22], "600 K": [0.016, 0.16, 1.7, 22], "900 K": [0.019, 0.19, 1.9, 22]}, "c": {"300 K": [0.021, 0.21, 1.9, 18], "600 K": [0.019, 0.19, 1.8, 16], "900 K": [0.017, 0.17, 1.7, 14]}}, "fermi_level_below_the_valence_band_top_eV": {"300 K": [-0.09, -0.02, 0.06, 0.25], "600 K": [-0.23, -0.11, 0.02, 0.24], "900 K": [-0.41, -0.23, -0.04, 0.21]}, "conductivity_mass_in_electron_masses": {"300 K": [0.76, 0.77, 0.85, 1.3], "600 K": [0.93, 0.93, 1.0, 1.4], "900 K": [1.1, 1.1, 1.2, 1.5]}, "seebeck_mass_in_electron_masses": {"300 K": [0.97, 0.97, 0.96, 1.5], "600 K": [1.1, 1.1, 1.1, 1.5], "900 K": [1.2, 1.2, 1.3, 1.5]}, "highest_power_factor_over_relaxation_time_1e10_W_per_m_K2_s": {"300 K": 4.9, "600 K": 15, "900 K": 28}, "doping_at_that_power_factor_per_cm3": {"300 K": 6e+20, "600 K": 6e+20, "900 K": 8e+20}, "seebeck_coefficient_at_that_power_factor_microvolt_per_K": {"300 K": 58, "600 K": 106, "900 K": 133}, "with_a_coefficient_of_at_least_100_microvolt_per_K": {"highest_power_factor_over_relaxation_time_1e10_W_per_m_K2_s": {"300 K": 4.8}, "doping_at_that_power_factor_per_cm3": {"300 K": 6e+19}, "seebeck_coefficient_at_that_power_factor_microvolt_per_K": {"300 K": 151}}, "gap_of_these_bands_eV": 2.32}, "structure": {"cell": {"a": 11.692, "b": 3.793, "c": 13.707}, "sites": [["Sr", "4c", 0.2392, 0.25, 0.1661], ["Sc", "4c", 0.0598, 0.25, 0.3903], ["Sc", "4c", 0.0811, 0.25, 0.9014], ["S", "4c", 0.0863, 0.25, 0.5747], ["S", "4c", 0.2964, 0.25, 0.8398], ["S", "4c", 0.3777, 0.25, 0.5269], ["S", "4c", 0.4721, 0.25, 0.2844]], "relaxed_in": "r²SCAN", "starting_structure": "a measured one from the Crystallography Open Database"}, "ground_state": {"method": "r²SCAN", "program": "dft", "energy_above_hull_meV_per_atom": 0, "magnetic_order": "none"}, "notes_on_the_results": {"notes": ["The bands are r²SCAN's, corrected by a fit to HSE06's own levels at 34 k-points. Near the edges the fit misses a point that is left out of it by about 2 meV, on average.", "The bands have a gap of 2.32 eV, against a gap of 1.71 eV in r²SCAN with spin–orbit coupling.", "The sums count the calculated bands' states within 1.2 eV of the band edges, with BoltzTraP2's limit on the Fermi function's argument (fd._FD_XMAX) set to 60. For the second set, our script finds the mean squared velocity at each energy in bins of 0.005 meV, on up to eight randomly shifted k-meshes.", "BoltzTraP2 interpolated the bands from 405 k-points that symmetry leaves distinct, and misses further points near the edges by about 2 meV. The crystal's lattice planes lie up to 13.7 Å apart, so each k-point near a band edge was put on a line of 16 across the zone, at right angles to those planes. As a check, the sums were repeated with lines of half as many, and with a Fourier series that is smoother from one line to the next, each time with other random shifts. That changes the given tables of Seebeck coefficients and conductivities by 2% or less, with a coefficient's size taken as at least 86 μV/K and at most 500.", "The highest power factor is sought among the dopings of 10¹⁷ to 10²¹ per cm³ that give the coefficient the carriers' own sign, and leave the Fermi level within 0.5 eV of the gap. At 300 K its coefficient is under 100 μV/K in size, so the carriers' own conduction of heat would leave a poor thermoelectric."]}, "run_times": {"this_property": ["r²SCAN+SOC single point with band energies, 5 runs (28 atoms, 20 k-points): from 21 s (bands at 4 k-points) to 86 s (bands at 61 k-points) on 16 vCPUs (AMD EPYC), summing to 4.8 min.", "Gaussian-process model of a hybrid's correction to the bands, 3 runs: 2 s each on 4 vCPUs (AMD EPYC), summing to 6 s.", "HSE06+SOC single point with band energies, 4 runs (28 atoms, 6 k-points, light settings): from 91 s (bands at 6 k-points) to 2.5 min (bands at 9 k-points) on 32 vCPUs (AMD EPYC), summing to 8.5 min.", "r²SCAN+SOC single point with band energies, 5 runs (28 atoms, 20 k-points): from 68 s (bands at 55 k-points) to 4.7 min (bands at 56 k-points) on 16 vCPUs (Intel Xeon), summing to 15 min.", "BoltzTraP2, band interpolation and Boltzmann transport, 3 runs (28 atoms, 20 bands): from 15 s (214 irreducible k-points) to 16 s (405 irreducible k-points) on 4 vCPUs (AMD EPYC), summing to 47 s.", "Together these used 9.8 vCPU-hours."]}}